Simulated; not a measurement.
{"formula": "CaPtZnGa2", "space_group": "Imm2", "property": "plasma frequency and Fermi velocity", "method": {"name": "r²SCAN", "program": "The DFT code and BoltzTraP2 26.3.1", "known_error": "In our tests on 28 metals, its plasma frequencies missed the measured ones by 13% in the median and were mostly too high, most of all in the magnets Fe and FeSn, at 1.7 and 2.6 times the measured."}, "notes": ["BoltzTraP2 interpolated the bands from 331 irreducible k-points. The sums over the Fermi surface are at 300 K, without spin–orbit coupling. The plasma frequency is Drude's, unscreened. All electrons are taken to have one mean free path λ, which isn't calculated. Correlations that make electrons heavier are left out."], "values": {"plasma_frequency_eV": 5.97, "rms_fermi_velocity_1e5_m_per_s": 7.77, "resistivity_times_mean_free_path_1e-16_ohm_m2": 11.3, "lowest_plasma_frequency_eV": 5.68, "highest_plasma_frequency_eV": 6.25, "resistivity_times_mean_free_path_along_best_axis_1e-16_ohm_m2": 9.94, "resistivity_times_mean_free_path_along_worst_axis_1e-16_ohm_m2": 12.6}, "structure": {"cell": {"a": 4.206, "b": 4.161, "c": 10.877}, "sites": [["Ca", "2a", 0, 0, 0], ["Pt", "2a", 0, 0, 0.3883], ["Zn", "2b", 0, 0.5, 0.7542], ["Ga", "2a", 0, 0, 0.6134], ["Ga", "2b", 0, 0.5, 0.2562]], "relaxed_in": "r²SCAN", "starting_structure": "a calculated one from the Alexandria database"}, "ground_state": {"method": "r²SCAN", "program": "dft", "energy_above_hull_meV_per_atom": 44, "magnetic_order": "none"}, "notes_on_the_results": {"notes": ["The plasma frequency is 6.25 eV along b, 5.96 along c and 5.68 along a, with a root mean square of 5.97. On their own k-mesh, these sums have 0.43 states per eV and atom at the Fermi level.", "The resistivity times λ is 9.94 × 10⁻¹⁶ Ω m² along b, 11.6 along a and 12.6 along c, with a harmonic mean of 11.3."]}, "run_times": {"this_property": ["r²SCAN single point with band energies, 3 runs (5 atoms, 480 k-points): from 23 s (bands at 152 k-points) to 35 s (bands at 320 k-points) on 4 vCPUs (AMD EPYC), summing to 83 s.", "BoltzTraP2, band interpolation and Boltzmann transport, 2 runs (5 atoms, 4 bands): 10 s (331 irreducible k-points) and 11 s (152 irreducible k-points) on 4 vCPUs (AMD EPYC).", "Together these used 6.9 vCPU-minutes."]}}